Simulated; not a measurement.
{"material": "amorphous SiO₂/largely crystalline HfO₂ with an oxide layer of 75% Sr and 25% Ta", "family": "dipole layers between amorphous silica and largely crystalline hafnia", "design": {"dopant": "Sr", "codopant": "Ta", "share": 25}, "added_cations_1e14_per_cm2": {"Sr": 5.44, "Ta": 1.81}, "method": "Learned potentials made this structure. NEP89 quenched the two films, and PET-MAD relaxed them, and then, with every mass set to 25 u, melted the middle of the stack at 5000 K, held it at 3200 K for 4.5 ps, cooled it to 1400 K in 9 ps and then to 100 K, and relaxed it. r²SCAN at 500 eV (PAW, Γ point, dipole correction) then relaxed it for up to 12 steps, towards 0.12 eV/Å. Atoms tagged 0 stayed where the potentials put them, and those tagged 2 moved as one body. The undoped stacks' and crystalline oxides' values were calculated beforehand in the DFT code, with the same PAW files. A threshold shift is the vacuum step of a blank, which is the same stack with a layer of HfO₂, less this stack's.", "check_against_measurements": "This method missed its check: for six elements, differences between mean shifts were 0.32 V off, where 0.25 was allowed and predicting no change gives 0.44. That supports a large change's direction, and not its size. The other quantities are unchecked. Measured with Sr alone, in other stacks: the most negative of five caps of unknown dose (Kirsch et al., Applied Physics Letters, 2008), whose shifts were 0.25 to 0.6 V in size (Sivasubramani et al., VLSI Symposium 2007).", "limits": "There is no silicon channel, gate metal or fixed charge, and the layer was put at the interface by hand. The potentials have no explicit long-range electrostatics. PET-MAD's energies favour large dipoles more than r²SCAN's do, so it probably exaggerates differences between layers. The slab's free faces can set its gap. The melt's height is fixed by an assumed volume for each oxide, which the added thickness mostly repeats.", "note": "This is one small glass. Its step scatters from glass to glass by 0.6 to 1.2 V, depending on the layer, so only the mean of many is a prediction. A state's shares are as the DFT code divides it among the atoms, and another division would give other shares.", "zero_of_the_shifts": "The blank only adds HfO₂ to HfO₂, which should shift nothing, yet its vacuum step lies 0.26 ± 0.05 V from that of the stack with no layer, for an unknown cause. So the zero of these shifts is unsure by about that much, and those from the blank were mostly more negative than the measured ones.", "threshold_shift_of_all_cells_V": {"mean": -0.908, "standard_error": 0.078, "cells": 128, "mean_from_the_stack_with_no_layer": -0.643}, "r2SCAN": {"vacuum_step_hafnia_less_silica_eV": -0.665, "slab_gap_eV": 4.13, "highest_filled_state_shares": {"Si": 0.0, "O": 0.95, "Hf": 0.04, "Ta": 0.0, "Sr": 0.0}, "lowest_empty_state_shares": {"Si": 0.01, "O": 0.4, "Hf": 0.16, "Ta": 0.41, "Sr": 0.03}, "threshold_shift_V": -0.951, "largest_force_left_eV_per_angstrom": 0.218, "dopants": {"Sr": {"effective_coordination_number": 5.86, "oxygen_bond_angstrom": 2.577, "share_of_its_oxygens_on_Si": 0.26, "share_of_its_oxygens_on_Hf": 0.87}, "Ta": {"effective_coordination_number": 4.07, "oxygen_bond_angstrom": 1.876, "share_of_its_oxygens_on_Si": 0.12, "share_of_its_oxygens_on_Hf": 0.88}}, "Si_O_Si_bridges": 43, "oxygens_on_one_Si": 10, "O_O_bonds": 0}, "structure_from_the_learned_potentials": {"cell_angstrom": [10.5, 10.5, 29.0], "elements": "Si O Si O O O O O O Si O O O O Si Si O Si O Si O O O O Si O Si Si O O Si O O Si Si Si O O O Si O Si O O O Si Si Si Si O O O O O O O O O O O Si Si O O Si O O Si O O O O Hf O O O O O O O O O O O Hf Hf Hf O Hf O O O O O Hf Hf O O Hf O Hf O O O Hf O O O O Hf Hf O O Hf O O O O Hf Hf O O Hf Hf O O Hf O O Hf O O O Hf Hf O O O Hf O Hf O Hf O O Ta Sr Sr O Sr O O O Sr Sr Ta O Sr O O O O O", "tags": "1110101011001010111000011000011000001001101011011110011011100010000111001111212221121112122211122121222212112221222121112112111221111221122122221111111111111111111", "positions_angstrom": [[6.815, 9.078, 10.662], [0.06, 1.042, 10.304], [4.057, 0.676, 13.455], [9.895, 1.526, 6.088], [4.831, 4.981, 13.912], [2.95, 8.216, 5.365], [4.266, 9.588, 13.467], [3.954, 6.67, 8.79], [9.128, 2.882, 11.657], [10.086, 1.619, 11.755], [7.539, 0.433, 5.319], [5.524, 9.154, 5.29], [1.28, 7.57, 11.909], [8.316, 4.594, 7.731], [7.859, 0.105, 12.972], [4.426, 3.384, 8.613], [3.009, 3.46, 12.505], [7.265, 4.237, 8.935], [2.094, 2.491, 10.25], [0.412, 2.685, 6.63], [1.203, 8.597, 7.277], [1.874, 0.763, 8.255], [1.94, 2.366, 6.214], [7.622, 5.4, 9.979], [7.626, 6.495, 11.129], [10.326, 4.081, 6.066], [7.068, 9.426, 5.761], [8.041, 10.284, 8.36], [0.317, 2.795, 8.259], [5.324, 8.725, 10.074], [1.534, 3.496, 13.239], [9.375, 7.399, 7.311], [2.1, 6.208, 6.86], [9.219, 7.242, 5.693], [4.06, 9.236, 6.02], [2.875, 1.327, 7.065], [0.812, 2.083, 12.717], [3.12, 4.274, 8.285], [8.546, 5.795, 5.368], [7.494, 2.788, 11.516], [6.998, 9.386, 12.245], [1.636, 7.568, 6.087], [7.844, 7.877, 10.335], [5.764, 4.244, 8.26], [7.298, 2.907, 9.89], [3.382, 2.528, 11.224], [8.265, 1.59, 6.196], [4.122, 8.263, 9.064], [1.438, 7.585, 10.298], [4.524, 3.073, 10.22], [7.468, 10.316, 9.846], [0.289, 7.352, 5.16], [3.415, 0.221, 6.021], [8.65, 6.225, 12.412], [2.752, 8.543, 9.952], [9.588, 9.929, 8.024], [4.306, 3.592, 16.475], [3.801, 1.108, 11.881], [9.453, 0.279, 12.458], [7.849, 1.303, 7.775], [10.303, 8.498, 8.074], [2.657, 5.803, 8.334], [1.623, 6.128, 9.558], [7.112, 9.356, 7.393], [8.732, 4.411, 6.187], [4.313, 8.902, 7.571], [8.168, 8.371, 5.159], [1.065, 1.761, 9.257], [2.725, 1.011, 14.333], [0.101, 8.196, 9.631], [4.19, 2.051, 7.711], [7.878, 3.098, 5.694], [2.459, 7.738, 16.59], [6.624, 6.995, 14.799], [3.534, 3.339, 19.143], [8.325, 2.958, 19.339], [0.688, 4.215, 23.84], [1.903, 5.454, 17.196], [4.19, 4.216, 23.84], [0.689, 9.465, 23.841], [9.441, 1.806, 21.831], [2.816, 8.418, 18.615], [6.183, 6.559, 11.92], [7.689, 9.464, 23.84], [5.996, 6.568, 19.764], [9.613, 9.31, 16.104], [9.575, 4.56, 19.711], [4.191, 9.464, 23.84], [3.902, 9.995, 18.283], [5.94, 9.781, 22.021], [5.938, 1.808, 21.831], [9.441, 9.781, 22.02], [5.808, 0.288, 17.725], [3.945, 0.599, 20.054], [6.94, 5.576, 13.557], [2.439, 8.314, 23.411], [4.186, 7.024, 23.778], [0.86, 4.866, 12.819], [9.44, 3.064, 23.413], [0.416, 0.248, 15.507], [4.19, 5.649, 22.31], [7.692, 4.215, 23.841], [7.692, 7.022, 23.781], [4.191, 1.774, 23.787], [7.307, 9.796, 18.462], [2.439, 4.533, 22.022], [9.661, 5.056, 17.756], [1.919, 7.24, 14.586], [9.44, 4.528, 22.018], [5.94, 3.064, 23.414], [9.44, 8.313, 23.412], [7.82, 5.731, 20.172], [0.69, 7.022, 23.784], [4.191, 0.402, 22.315], [2.434, 7.06, 21.827], [4.193, 5.853, 20.049], [0.69, 1.774, 23.786], [7.76, 0.359, 20.151], [1.745, 1.523, 16.024], [0.196, 6.628, 13.585], [2.442, 1.812, 21.832], [6.962, 4.108, 15.213], [2.278, 1.957, 19.73], [2.44, 3.066, 23.415], [0.464, 8.245, 17.079], [9.913, 8.324, 14.36], [3.926, 5.042, 18.036], [5.941, 4.532, 22.022], [5.941, 7.057, 21.829], [9.506, 1.369, 19.554], [4.109, 6.668, 16.868], [9.16, 0.166, 17.931], [0.448, 2.951, 19.708], [7.691, 0.399, 22.313], [0.689, 5.651, 22.311], [0.546, 5.75, 20.23], [0.438, 2.75, 16.983], [7.69, 1.772, 23.783], [0.691, 0.401, 22.314], [5.942, 5.171, 18.265], [7.692, 5.648, 22.311], [9.443, 7.057, 21.829], [5.94, 8.314, 23.41], [2.441, 9.785, 22.023], [0.746, 0.389, 20.173], [5.253, 3.49, 14.896], [7.649, 6.048, 16.741], [5.92, 2.479, 19.473], [3.525, 9.426, 16.329], [3.912, 7.138, 12.946], [7.137, 1.364, 12.217], [5.973, 8.394, 19.049], [1.593, 3.426, 14.885], [5.894, 9.202, 15.346], [0.88, 8.144, 19.886], [0.457, 4.552, 16.469], [9.963, 5.455, 15.119], [1.19, 9.795, 13.36], [5.149, 1.682, 14.189], [7.882, 10.384, 14.548], [7.902, 8.545, 16.976], [2.515, 0.991, 17.846], [6.774, 3.875, 12.405]]}, "structure_after_r2SCAN": {"cell_angstrom": [10.5, 10.5, 29.0], "elements": "Si O Si O O O O O O Si O O O O Si Si O Si O Si O O O O Si O Si Si O O Si O O Si Si Si O O O Si O Si O O O Si Si Si Si O O O O O O O O O O O Si Si O O Si O O Si O O O O Hf O O O O O O O O O O O Hf Hf Hf O Hf O O O O O Hf Hf O O Hf O Hf O O O Hf O O O O Hf Hf O O Hf O O O O Hf Hf O O Hf Hf O O Hf O O Hf O O O Hf Hf O O O Hf O Hf O Hf O O Ta Sr Sr O Sr O O O Sr Sr Ta O Sr O O O O O", "tags": "1110101011001010111000011000011000001001101011011110011011100010000111001111212221121112122211122121222212112221222121112112111221111221122122221111111111111111111", "positions_angstrom": [[6.746, 9.055, 10.625], [0.052, 0.953, 10.243], [3.876, 0.613, 13.368], [9.895, 1.526, 6.088], [4.727, 4.747, 13.765], [2.95, 8.216, 5.365], [3.989, 9.516, 13.317], [3.954, 6.67, 8.79], [9.087, 2.771, 11.567], [10.036, 1.503, 11.685], [7.539, 0.433, 5.319], [5.524, 9.154, 5.29], [1.219, 7.491, 11.866], [8.316, 4.594, 7.731], [7.805, 0.043, 12.899], [4.426, 3.384, 8.613], [2.872, 3.46, 12.482], [7.262, 4.198, 8.917], [2.024, 2.535, 10.221], [0.412, 2.685, 6.63], [1.203, 8.597, 7.277], [1.874, 0.763, 8.255], [1.94, 2.366, 6.214], [7.627, 5.326, 9.979], [7.49, 6.434, 11.095], [10.326, 4.081, 6.066], [7.068, 9.426, 5.761], [8.041, 10.284, 8.36], [0.317, 2.795, 8.259], [5.248, 8.768, 10.06], [1.349, 3.462, 13.122], [9.375, 7.399, 7.311], [2.1, 6.208, 6.86], [9.219, 7.242, 5.693], [4.06, 9.236, 6.02], [2.875, 1.327, 7.065], [0.743, 1.986, 12.644], [3.12, 4.274, 8.285], [8.546, 5.795, 5.368], [7.46, 2.708, 11.455], [6.91, 9.324, 12.219], [1.636, 7.568, 6.087], [7.699, 7.806, 10.286], [5.764, 4.244, 8.26], [7.24, 2.847, 9.84], [3.298, 2.554, 11.2], [8.265, 1.59, 6.196], [4.073, 8.269, 9.054], [1.397, 7.555, 10.27], [4.474, 3.09, 10.227], [7.469, 10.278, 9.845], [0.289, 7.352, 5.16], [3.415, 0.221, 6.021], [8.522, 6.214, 12.366], [2.68, 8.534, 9.897], [9.588, 9.929, 8.024], [3.946, 3.33, 16.274], [3.679, 1.111, 11.817], [9.383, 0.174, 12.371], [7.849, 1.303, 7.775], [10.303, 8.498, 8.074], [2.657, 5.803, 8.334], [1.6, 6.108, 9.532], [7.112, 9.356, 7.393], [8.732, 4.411, 6.187], [4.313, 8.902, 7.571], [8.168, 8.371, 5.159], [1.042, 1.744, 9.242], [2.598, 1.001, 14.302], [0.052, 8.169, 9.625], [4.19, 2.051, 7.711], [7.878, 3.098, 5.694], [2.166, 7.432, 16.45], [6.156, 6.879, 14.62], [3.058, 3.0, 18.974], [7.888, 2.612, 19.13], [0.217, 3.828, 23.663], [1.457, 5.276, 17.09], [3.719, 3.828, 23.663], [0.218, 9.077, 23.664], [8.97, 1.419, 21.654], [2.553, 8.187, 18.446], [6.064, 6.4, 11.876], [7.219, 9.076, 23.663], [5.573, 6.109, 19.638], [9.38, 9.202, 15.901], [9.116, 4.231, 19.489], [3.72, 9.077, 23.663], [3.429, 9.842, 17.978], [5.47, 9.394, 21.844], [5.467, 1.421, 21.654], [8.97, 9.394, 21.843], [5.411, -0.135, 17.569], [3.487, 0.28, 19.846], [6.882, 5.438, 13.556], [1.968, 7.926, 23.234], [3.716, 6.637, 23.601], [0.624, 4.763, 12.594], [8.97, 2.677, 23.236], [0.16, 0.177, 15.307], [3.719, 5.262, 22.133], [7.221, 3.827, 23.664], [7.221, 6.635, 23.604], [3.72, 1.387, 23.611], [6.995, 9.436, 18.242], [1.969, 4.146, 21.845], [9.138, 4.935, 17.578], [1.696, 6.957, 14.485], [8.97, 4.141, 21.841], [5.469, 2.676, 23.237], [8.97, 7.926, 23.235], [7.36, 5.271, 20.036], [0.219, 6.635, 23.608], [3.72, 0.015, 22.138], [1.963, 6.672, 21.65], [3.687, 5.532, 19.864], [0.22, 1.386, 23.609], [7.324, -0.015, 19.963], [1.374, 1.535, 15.84], [-0.023, 6.511, 13.411], [1.971, 1.424, 21.656], [6.74, 3.998, 15.239], [1.814, 1.626, 19.584], [1.969, 2.678, 23.238], [0.202, 8.073, 16.881], [9.779, 8.25, 14.158], [3.47, 4.705, 17.906], [5.47, 4.144, 21.846], [5.47, 6.67, 21.652], [9.065, 1.039, 19.417], [3.813, 6.326, 16.771], [8.802, -0.103, 17.758], [-0.005, 2.608, 19.504], [7.22, 0.012, 22.136], [0.219, 5.264, 22.134], [0.095, 5.38, 20.051], [-0.069, 2.677, 16.718], [7.219, 1.385, 23.606], [0.221, 0.014, 22.137], [5.481, 4.669, 18.21], [7.221, 5.261, 22.134], [8.972, 6.669, 21.652], [5.469, 7.927, 23.234], [1.97, 9.398, 21.846], [0.308, 0.039, 20.0], [5.077, 3.304, 14.812], [6.992, 6.044, 16.755], [5.494, 2.166, 19.314], [3.196, 9.113, 16.079], [3.851, 6.928, 13.047], [7.073, 1.292, 12.148], [6.094, 7.725, 18.713], [1.291, 3.435, 14.758], [5.702, 9.21, 15.103], [0.619, 7.764, 19.712], [-0.042, 4.484, 16.299], [9.53, 5.357, 14.871], [1.192, 9.608, 13.353], [5.076, 1.476, 14.104], [7.799, 10.339, 14.475], [7.608, 8.423, 16.594], [2.04, 0.803, 17.616], [6.777, 3.792, 12.376]]}, "run_times": ["melt and quench of 2 cells with the learned potential PET-MAD, 64 runs (163 atoms): 2,571 to 5,003 s each on 4 vCPUs (AMD EPYC, Intel Xeon).", "r²SCAN relaxation, 128 runs (163 atoms): 130 to 856 s each on 16 vCPUs (AMD EPYC, Intel Xeon).", "HSE06 single point, 4 runs (163 atoms): 419 to 709 s each on 16 vCPUs (AMD EPYC, Intel Xeon)."]}